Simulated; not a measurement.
{"formula": "BeCN2", "space_group": "I-42d", "property": "doping limits", "method": {"name": "r²SCAN supercells of the charged native defects, at one k-point, corrected for their size, and set against HSE06's band edges", "program": "VASP 6.6.1, with our DFT code for the band edges and the permittivity, and pydefect 0.10.1 for the correction", "known_error": "Where two crystals' limits differed by 0.75 eV or more, the one with the lower value had reached the higher measured carrier density in 26 of 26 p-type pairs, mostly against three oxides, and 36 of 47 n-type ones, and in wide gaps the limits can be too hopeful by 0.7 eV or more."}, "notes": ["The limits are from vacancies of Be, C and N; the vacancy of a whole CN₂ ion; interstitial Be, C and N; the antisites N on Be, N on C, Be on N, C on Be, Be on C and C on N. Net charges are in brackets, with any spin. With its electrons paired, each is taken at its usual charges, or, if it has none, at growing charges of both signs, up to one that is too great for it, and beyond 4 only as far as its ions' full charges lead. Unpaired electrons are tried where one of those states has a level for them. A listed state needn't be the defect's stable one anywhere in the gap, and at a high charge may include carriers that the host traps beside it. No molecular ion was calculated as an interstitial. The supercell has 128 atoms, and its images lie 10.9 Å apart. There, at one mean-value k-point, away from Γ, VASP relaxed 78 defect structures with PBEsol, and then, with r²SCAN, each defect's best at each charge that it held. A relaxation stops, often at its first step in the second functional, once it is predicted to gain under 4 meV more in the first or 8 meV in the second, and that gain is counted. One that runs out of steps may have up to 50 meV left. The size correction (after Kumagai and Oba) uses a static permittivity of 5.3 to 9.0 by axis.", "A limit is the Fermi level at which the first of these native defects costs nothing, and says nothing of whether a dopant dissolves or is shallow.", "The remaining notes are on the crystal's structure and ground state.", "The gap in r²SCAN is typically 20 to 30% too narrow, by our tests."], "caution": "The crystal's structure or ground state is in some doubt; see the notes after the results.", "structure": {"cell": {"a": 7.723, "c": 5.052}, "sites": [["Be", "8d", 0.0525, 0.25, 0.125], ["C", "8d", 0.5625, 0.25, 0.125], ["N", "16e", 0.0708, 0.6977, 0.3977]], "relaxed_in": "r²SCAN", "starting_structure": "a guess, made by putting other elements into another crystal's structure, and relaxing or resizing it with learned potentials"}, "values": {"host_band_gap_eV": 5.8, "p_type_limit_above_valence_band_eV": 1.21, "n_type_limit_below_conduction_band_eV": 1.75, "growth_for_these_limits": "the one that needs the least gas"}, "ground_state": {"method": "r²SCAN", "program": "our DFT code", "energy_above_hull_meV_per_atom": 61, "magnetic_order": "none"}, "notes_on_the_results": {"notes": ["Aligned by the mean electrostatic potential, HSE06's valence-band top lies 0.56 eV below r²SCAN's, and its conduction-band bottom 0.34 eV above r²SCAN's, whose gap is 4.90 eV with the supercell's settings. The chemical potentials are bounded by the crystal's competing phases, calculated in our DFT code with r²SCAN at 0 K, and by N₂ at 1000 K and 1 bar, with free energies from CODATA and the NIST-JANAF tables. Any lower form of its own formula is ignored.", "p-type limit: 1.21 eV, counted from the valence-band top into the gap. With the Fermi level there, interstitial Be (2+) costs nothing. This is with chemical potentials, counted from the elements at 0 K, of −1.98 eV for Be, 0.00 eV for C and −0.08 eV for N, in equilibrium with elemental C and solid Be₃N₂ from the Materials Project. By these energies the crystal can't form from N₂ at 1000 K and 1 bar (−1.03 eV for N), so the growth that needs the least of that gas is taken, whether or not it is the best. For p-type doping it is usually the worst.", "In that growth, with the Fermi level at the valence-band top, the formation energies, in the order in which the donors would pin it, are −2.42 eV for interstitial Be (2+), −2.08 eV for the CN₂ vacancy (2+), −1.83 eV for Be on N (3+), −0.23 eV for the N vacancy (+), 0.07 eV for N on C (+), 0.50 eV for interstitial C (4+), 0.70 eV for Be on N (2+, spin 1/2), 0.81 eV for C on Be (2+), 1.97 eV for interstitial N (3+), 2.25 eV for interstitial C (3+, spin 1/2), 1.79 eV for interstitial N (2+, spin 1/2), 5.53 eV for N on Be (4+, spin 1/2), 4.90 eV for N on Be (3+), 1.65 eV for interstitial Be (+, spin 1/2), 4.56 eV for N on Be (2+, spin 1/2), 3.04 eV for interstitial N (+), 3.14 eV for C on Be (+, spin 1/2), 3.63 eV for Be on N (+) and 4.89 eV for N on Be (+). Where a defect costs more at a greater charge, by these energies it never takes that charge with the Fermi level in the gap. Interstitial Be (2+) has 4 N at 1.68 Å.", "n-type limit: 1.75 eV, counted from the conduction-band bottom into the gap. With the Fermi level there, the Be vacancy (2−) costs nothing. This is in the same growth.", "In that growth, with the Fermi level at the conduction-band bottom, the formation energies, in the order in which the acceptors would pin it, are −3.50 eV for the Be vacancy (2−), −2.12 eV for the C vacancy (3−, spin 1/2), −2.67 eV for the C vacancy (4−), −1.12 eV for Be on C (2−), −2.56 eV for N on Be (5−), −1.41 eV for N on Be (3−), −1.70 eV for N on Be (4−, spin 1/2), −0.75 eV for interstitial N (2−, spin 1/2), −1.05 eV for interstitial N (3−), 0.06 eV for N on Be (2−, spin 1/2), 0.43 eV for the N vacancy (3−), 0.23 eV for C on N (−), 0.28 eV for the Be vacancy (−, spin 1/2), 0.86 eV for the N vacancy (2−, spin 1/2), 0.84 eV for interstitial N (−), 1.38 eV for Be on C (−, spin 1/2), 4.57 eV for Be on N (3−), 3.36 eV for Be on N (2−, spin 1/2), 2.36 eV for the N vacancy (−, spin 1), 3.69 eV for N on Be (−) and 3.89 eV for Be on N (−). Where a defect costs more at a greater charge, by these energies it never takes that charge with the Fermi level in the gap. Around the Be vacancy (2−), its 4 nearest N (at first 1.72 to 1.78 Å away) move about 0.35 Å outwards.", "HSE06 often falls short in a gap this wide. DD-RSH-CAM, a hybrid whose exact exchange follows the crystal's screening in r²SCAN, puts the band edges 7.2 eV apart, by our DFT code and without spin–orbit coupling. With its edges in place of HSE06's, the same defects would give a p-type limit of 1.98 eV and an n-type limit of 2.43 eV. In our tests on four oxides and nitrides, published n-type limits lay within about 0.2 eV of DD-RSH-CAM's, and three p-type ones between the two hybrids'.", "The N vacancy (3+), the N vacancy (2+), Be on N (5+) and Be on N (4+) are left out, since each doesn't hold that charge here, and takes electrons from the valence band or from distant atoms. N on Be (6−) is left out, since it doesn't hold that charge here, and gives electrons to the conduction band or to distant atoms. Whether a defect holds a charge was tested only in PBEsol or r²SCAN, so a state that is left out might be held with the Fermi level between r²SCAN's band edge and HSE06's.", "The remaining notes are on the crystal's structure and ground state.", "The crystal lies 61 meV per atom above another structure of this formula, one from our own calculations in space group Cmc2_1."]}, "run_times": {"this_property": ["Our DFT code, r²SCAN single point (16 atoms, 81 k-points): 6 s on 4 vCPUs (AMD EPYC).", "Our DFT code, HSE06 single point with band energies (16 atoms, 45 k-points, bands at 3 k-points): 34 s on 16 vCPUs (AMD EPYC).", "Our DFT code, r²SCAN single point with band energies (16 atoms, 6×6×6 k-mesh, bands at 4 k-points): 9 s on 4 vCPUs (AMD EPYC).", "Our DFT code, r²SCAN DFPT Γ-point phonons, permittivity and Born charges with their ground state (16 atoms, 81 k-points, further k-points of its own for the field's response): 21 s on 16 vCPUs (AMD EPYC).", "pydefect, finite-size charge corrections, 120 runs: 2 to 5 s each on 4 vCPUs, summing to 5.1 min.", "Our DFT code, r²SCAN DFPT permittivity and Born charges with their ground state (16 atoms, 81 k-points, further k-points of its own for the field's response): 10 s on 16 vCPUs (AMD EPYC).", "Our DFT code, RPA@r²SCAN dielectric matrix at one q-point with its ground state (16 atoms, 3 k-points, 629 empty bands, 150 eV screening cutoff): 14 s on 16 vCPUs (AMD EPYC).", "Our DFT code, DD-RSH-CAM single point (16 atoms, 45 k-points): 21 s on 16 vCPUs (AMD EPYC).", "Our DFT code, DD-RSH-CAM's screened stand-in single point with band energies (16 atoms, 45 k-points, bands at 3 k-points): 42 s on 16 vCPUs (AMD EPYC).", "Its runs, timed or not, include those on the perfect crystal, and any on an element, but not those behind its hull of competing phases."]}}